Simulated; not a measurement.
{"series": "Ions by the loss of X from Ga(NEt2)X, in the gas", "what_changes": "the ligand X", "about": "These values are gathered from the members' own records, and the series may have further members that aren't given here. A pair of members is compared in the methods that have both. The methods disagree on it if two put it in opposite orders, each by more than any stated margin, and it's otherwise too close to tell if one is within that margin. Signs are counted likewise. A percentage is null where the mean size is within the margin. Agreement between methods doesn't show that they're right.", "quantities": [{"quantity": "the threshold at 0 K of dissociative attachment, with the electron on what is lost, in eV", "methods_and_checks": ["A threshold is the least energy that an electron has to bring for the parts at rest, with no barrier or resonance calculated, and a negative one means that the step gives out energy. Single points in PySCF, in a triple-zeta basis with diffuse functions (quadruple zeta for CCSD(T)), on ωB97X-D3(BJ) structures, with a shared spin–orbit shift and, unless the value is vertical, zero-point energy. A member may never have been made. Each ion has the lowest form that any start reached. Other isomers weren't searched for, and may lie lower. Thresholds of attachment aren't checked against measurements."], "members": [{"member": "e⁻ + GaMe(NEt2) → Ga(NEt2) + CH3⁻ (X = Me)", "ωB97M-V": 1.0, "PBE0-D3(BJ)": 1.19, "r²SCAN-D4": 1.2, "B2GP-PLYP-D3(BJ)": 1.1, "CCSD(T)": 1.03}, {"member": "e⁻ + GaCl(NEt2) → Ga(NEt2) + Cl⁻ (X = Cl)", "ωB97M-V": -1.15, "PBE0-D3(BJ)": -0.97, "r²SCAN-D4": -0.9, "B2GP-PLYP-D3(BJ)": -1.04, "CCSD(T)": -1.08}, {"member": "e⁻ + Ga(NEt2)2 → Ga(NEt2) + NEt2⁻ (X = NEt2, diethylamido)", "ωB97M-V": 0.29, "PBE0-D3(BJ)": 0.4, "r²SCAN-D4": 0.42, "B2GP-PLYP-D3(BJ)": 0.41}], "agreement": {"margin": 0.05, "all methods": {"on_each_member's_sign": {"agree": 3, "disagree": 0}, "on_each_pair's_order": {"agree": 3, "disagree": 0}}, "PBE0-D3(BJ) against ωB97M-V": {"on_each_member's_sign": {"agree": 3, "disagree": 0}, "on_each_pair's_order": {"agree": 3, "disagree": 0}, "mean_difference": 0.16, "mean_absolute_difference_as_percent_of_the_mean_size": 19.7, "mean_absolute_difference_in_changes_between_members_as_percent_of_their_mean_size": 3.7}, "r²SCAN-D4 against ωB97M-V": {"on_each_member's_sign": {"agree": 3, "disagree": 0}, "on_each_pair's_order": {"agree": 3, "disagree": 0}, "mean_difference": 0.193, "mean_absolute_difference_as_percent_of_the_mean_size": 23.8, "mean_absolute_difference_in_changes_between_members_as_percent_of_their_mean_size": 5.6}, "B2GP-PLYP-D3(BJ) against ωB97M-V": {"on_each_member's_sign": {"agree": 3, "disagree": 0}, "on_each_pair's_order": {"agree": 3, "disagree": 0}, "mean_difference": 0.11, "mean_absolute_difference_as_percent_of_the_mean_size": 13.5, "mean_absolute_difference_in_changes_between_members_as_percent_of_their_mean_size": 0.9}, "CCSD(T) against ωB97M-V": {"on_each_member's_sign": {"agree": 2, "disagree": 0}, "on_each_pair's_order": {"agree": 1, "disagree": 0}, "mean_difference": 0.05, "mean_absolute_difference_as_percent_of_the_mean_size": 4.7, "mean_absolute_difference_in_changes_between_members_as_percent_of_their_mean_size": 1.9}}}, {"quantity": "the threshold at 0 K of dissociative ionisation, in eV", "methods_and_checks": ["A threshold is the least energy that an electron has to bring for the parts at rest, with no barrier or resonance calculated, and a negative one means that the step gives out energy. Single points in PySCF, in a triple-zeta basis with diffuse functions (quadruple zeta for CCSD(T)), on ωB97X-D3(BJ) structures, with a shared spin–orbit shift and, unless the value is vertical, zero-point energy. A member may never have been made. Each ion has the lowest form that any start reached. Other isomers weren't searched for, and may lie lower. The check that follows covers only the members that are marked as within it. On 16 measured thresholds of dissociative ionisation (of halomethanes, three hydrides and three carbonyls), ωB97M-V is off by a mean of 0.25 eV (2.1%), which passes the limit of 3% that was set beforehand, as do its trends."], "members": [{"member": "e⁻ + GaMe(NEt2) → Ga(NEt2)⁺ + CH3 + 2 e⁻ (X = Me)", "ωB97M-V": 8.25, "PBE0-D3(BJ)": 8.22, "r²SCAN-D4": 8.22, "B2GP-PLYP-D3(BJ)": 8.31, "CCSD(T)": 8.44}, {"member": "e⁻ + GaCl(NEt2) → Ga(NEt2)⁺ + Cl + 2 e⁻ (X = Cl)", "ωB97M-V": 9.63, "PBE0-D3(BJ)": 9.65, "r²SCAN-D4": 9.81, "B2GP-PLYP-D3(BJ)": 9.73, "CCSD(T)": 9.81}, {"member": "e⁻ + Ga(NEt2)2 → Ga(NEt2)⁺ + NEt2 + 2 e⁻ (X = NEt2, diethylamido)", "ωB97M-V": 8.14, "PBE0-D3(BJ)": 8.08, "r²SCAN-D4": 8.17, "B2GP-PLYP-D3(BJ)": 8.34}], "agreement": {"margin": 0.05, "all methods": {"on_each_member's_sign": {"agree": 3, "disagree": 0}, "on_each_pair's_order": {"agree": 2, "disagree": 0, "too_close_to_tell": 1}}, "PBE0-D3(BJ) against ωB97M-V": {"on_each_member's_sign": {"agree": 3, "disagree": 0}, "on_each_pair's_order": {"agree": 3, "disagree": 0}, "mean_difference": -0.0233, "mean_absolute_difference_as_percent_of_the_mean_size": 0.4, "mean_absolute_difference_in_changes_between_members_as_percent_of_their_mean_size": 5.4}, "r²SCAN-D4 against ωB97M-V": {"on_each_member's_sign": {"agree": 3, "disagree": 0}, "on_each_pair's_order": {"agree": 2, "disagree": 0, "too_close_to_tell": 1}, "mean_difference": 0.06, "mean_absolute_difference_as_percent_of_the_mean_size": 0.9, "mean_absolute_difference_in_changes_between_members_as_percent_of_their_mean_size": 14.1}, "B2GP-PLYP-D3(BJ) against ωB97M-V": {"on_each_member's_sign": {"agree": 3, "disagree": 0}, "on_each_pair's_order": {"agree": 2, "disagree": 0, "too_close_to_tell": 1}, "mean_difference": 0.12, "mean_absolute_difference_as_percent_of_the_mean_size": 1.4, "mean_absolute_difference_in_changes_between_members_as_percent_of_their_mean_size": 9.4}, "CCSD(T) against ωB97M-V": {"on_each_member's_sign": {"agree": 2, "disagree": 0}, "on_each_pair's_order": {"agree": 1, "disagree": 0}, "mean_difference": 0.185, "mean_absolute_difference_as_percent_of_the_mean_size": 2.1, "mean_absolute_difference_in_changes_between_members_as_percent_of_their_mean_size": 0.7}}}]}